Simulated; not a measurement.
{"material": "amorphous Hf₀.₈Si₀.₂O₁.₇₁N₀.₁₉ on GaN", "family": "amorphous insulators on GaN and silicon carbide", "design": {"channel": "GaN", "host": "Hf", "guest": "Si", "share": 0.2, "nitrogen": 0.1}, "what": "one periodic stack of amorphous Hf₀.₈Si₀.₂O₁.₇₁N₀.₁₉ and GaN(0001), with two interfaces", "formula": "Ga120Hf30H18N128O73Si8", "method": "Quenched from the melt with the learned potential PET-MAD, and partly relaxed in r²SCAN with the channel's inner planes held. The barriers use this stack's line-up, HSE06 edges for the channel, and dielectric-dependent PBE0 edges for the vibrating glass. The channel is two mirrored halves, whose backs are capped with hydrogen and face each other across a gap.", "check_against_measurements": {"summary": "Barriers for holes were compared with 18 photoemission values from three groups, mostly of simple oxides on GaN. A change of insulator within one group's values was 0.63 eV off, against 1.03 eV for predicting no change, but among the metal oxides alone it was hardly better than predicting no change. Barriers for electrons failed the same check (1.6 eV off, no better than no change), and oxynitrides, the interface's own dipole and the other properties are unchecked.", "properties": {"barrier for holes": {"bar": "missed, with an error in a change of 0.63 eV, where 0.5 was allowed and predicting no change gives 1.03", "least_change_taken_as_resolved": "0.65 eV"}}, "failed": {"barrier for electrons": "an error in a change of 1.63 eV, against a bar of 0.50 and 1.60 for predicting no change"}}, "known_limit": "Against 12 measured cases on GaN and SiC, ten of this method's conduction edges were within about 0.8 eV, as often high as low. MgO's was about 3 eV too low, and that of an oxide of Al and Ti 1.5 eV too high. So a change in the barrier for electrons between insulators was no better than predicting none.", "caveats": ["By our own rule, a cell is partly crystallised if its cations' strongest Bragg peak is over half a perfect crystal's. Glassy ones have 0.15 to 0.4 of it, and some lie between.", "The hybrid's gaps of these glasses can miss those of real films by about 2 eV either way. Silica's is 9.9 eV against a measured 8.9 (Afanas'ev and Stesmans, 2000), and MgO's barriers on GaN are 2.3 eV for holes and 0.1 for electrons, against a measured 1.2 and 2.8 (Supardan and colleagues, 2019)."], "against_photoemission": "This very pair wasn't compared. In the check's HfO₂ on GaN, the barrier for holes is 0.31 eV above the median of 2 series of measurements (whose values span 1.3 eV). Nitrogen moves the valence edge, and this design may miss by another amount.", "quench_ps": 13.8, "partly_crystallised": false, "strongest_bragg_peak_of_the_cations": 0.296, "barriers_ev": {"electrons": 1.904, "holes": 0.739}, "r2scan_gap_at_one_k_point_ev": 1.942, "largest_force_left_ev_angstrom": 0.099, "structure_from_learned_potential": {"lattice_angstrom": [[9.567, 5.524, 0.0], [-9.567, 5.524, 0.0], [0.0, 0.0, 45.469]], "sites_fractional": [["Ga", 0.9955, 0.5069, 0.6172], ["Ga", 0.16, 0.8367, 0.6191], ["Ga", 0.991, 0.0029, 0.6159], ["Ga", 0.1656, 0.3423, 0.6182], ["Ga", 0.3277, 0.6685, 0.6153], ["Ga", 0.3289, 0.1726, 0.6149], ["Ga", 0.4964, 0.5072, 0.6183], ["Ga", 0.6597, 0.8369, 0.6157], ["Ga", 0.4919, 0.0002, 0.6168], ["Ga", 0.6583, 0.3337, 0.618], ["Ga", 0.8267, 0.6726, 0.6179], ["Ga", 0.8299, 0.1713, 0.615], ["N", 0.1606, 0.6716, 0.6032], ["N", 0.3269, 0.0024, 0.6033], ["N", 0.1598, 0.1711, 0.6033], ["N", 0.331, 0.5046, 0.602], ["N", 0.4938, 0.8367, 0.6023], ["N", 0.4961, 0.3385, 0.6027], ["N", 0.6629, 0.6706, 0.6027], ["N", 0.8278, 0.0044, 0.602], ["N", 0.6596, 0.1673, 0.6032], ["N", 0.8261, 0.5032, 0.6046], ["N", 0.9952, 0.8362, 0.6032], ["N", 0.9958, 0.3399, 0.6029], ["Ga", 0.1657, 0.6673, 0.5601], ["Ga", 0.3322, 0.9997, 0.5601], ["Ga", 0.1655, 0.1676, 0.56], ["Ga", 0.3335, 0.5002, 0.5598], ["Ga", 0.4994, 0.8337, 0.5596], ["Ga", 0.5, 0.3347, 0.56], ["Ga", 0.666, 0.6665, 0.56], ["Ga", 0.8328, 0.0004, 0.5593], ["Ga", 0.6654, 0.1667, 0.56], ["Ga", 0.8323, 0.5004, 0.5606], ["Ga", 0.9996, 0.8333, 0.5602], ["Ga", 0.0003, 0.3347, 0.56], ["N", 0.0, 0.5, 0.5459], ["N", 0.1667, 0.8333, 0.5459], ["N", 0.0, 0.0, 0.5459], ["N", 0.1667, 0.3333, 0.5459], ["N", 0.3333, 0.6667, 0.5459], ["N", 0.3333, 0.1667, 0.5459], ["N", 0.5, 0.5, 0.5459], ["N", 0.6667, 0.8333, 0.5459], ["N", 0.5, 0.0, 0.5459], ["N", 0.6667, 0.3333, 0.5459], ["N", 0.8333, 0.6667, 0.5459], ["N", 0.8333, 0.1667, 0.5459], ["Ga", 0.0, 0.5, 0.5028], ["Ga", 0.1667, 0.8333, 0.5028], ["Ga", 0.0, 0.0, 0.5028], ["Ga", 0.1667, 0.3333, 0.5028], ["Ga", 0.3333, 0.6667, 0.5028], ["Ga", 0.3333, 0.1667, 0.5028], ["Ga", 0.5, 0.5, 0.5028], ["Ga", 0.6667, 0.8333, 0.5028], ["Ga", 0.5, 0.0, 0.5028], ["Ga", 0.6667, 0.3333, 0.5028], ["Ga", 0.8333, 0.6667, 0.5028], ["Ga", 0.8333, 0.1667, 0.5028], ["N", 0.1667, 0.6667, 0.4888], ["N", 0.3333, 1.0, 0.4888], ["N", 0.1667, 0.1667, 0.4888], ["N", 0.3333, 0.5, 0.4888], ["N", 0.5, 0.8333, 0.4888], ["N", 0.5, 0.3333, 0.4888], ["N", 0.6667, 0.6667, 0.4888], ["N", 0.8333, 1.0, 0.4888], ["N", 0.6667, 0.1667, 0.4888], ["N", 0.8333, 0.5, 0.4888], ["N", 0.0, 0.8333, 0.4888], ["N", 1.0, 0.3333, 0.4888], ["Ga", 0.1667, 0.6667, 0.4457], ["Ga", 0.3333, 1.0, 0.4457], ["Ga", 0.1667, 0.1667, 0.4457], ["Ga", 0.3333, 0.5, 0.4457], ["Ga", 0.5, 0.8333, 0.4457], ["Ga", 0.5, 0.3333, 0.4457], ["Ga", 0.6667, 0.6667, 0.4457], ["Ga", 0.8333, 1.0, 0.4457], ["Ga", 0.6667, 0.1667, 0.4457], ["Ga", 0.8333, 0.5, 0.4457], ["Ga", 0.0, 0.8333, 0.4457], ["Ga", 1.0, 0.3333, 0.4457], ["N", 0.0, 0.5, 0.4316], ["N", 0.1667, 0.8333, 0.4316], ["N", 0.0, 0.0, 0.4316], ["N", 0.1667, 0.3333, 0.4316], ["N", 0.3333, 0.6667, 0.4316], ["N", 0.3333, 0.1667, 0.4316], ["N", 0.5, 0.5, 0.4316], ["N", 0.6667, 0.8333, 0.4316], ["N", 0.5, 0.0, 0.4316], ["N", 0.6667, 0.3333, 0.4316], ["N", 0.8333, 0.6667, 0.4316], ["N", 0.8333, 0.1667, 0.4316], ["Ga", 0.0, 0.5, 0.3886], ["Ga", 0.1667, 0.8333, 0.3886], ["Ga", 0.0, 0.0, 0.3886], ["Ga", 0.1667, 0.3333, 0.3886], ["Ga", 0.3333, 0.6667, 0.3886], ["Ga", 0.3333, 0.1667, 0.3886], ["Ga", 0.5, 0.5, 0.3886], ["Ga", 0.6667, 0.8333, 0.3886], ["Ga", 0.5, 0.0, 0.3886], ["Ga", 0.6667, 0.3333, 0.3886], ["Ga", 0.8333, 0.6667, 0.3886], ["Ga", 0.8333, 0.1667, 0.3886], ["N", 0.1667, 0.6667, 0.3745], ["N", 0.3333, 1.0, 0.3745], ["N", 0.1667, 0.1667, 0.3745], ["N", 0.3333, 0.5, 0.3745], ["N", 0.5, 0.8333, 0.3745], ["N", 0.5, 0.3333, 0.3745], ["N", 0.6667, 0.6667, 0.3745], ["N", 0.8333, 1.0, 0.3745], ["N", 0.6667, 0.1667, 0.3745], ["N", 0.8333, 0.5, 0.3745], ["N", 0.0, 0.8333, 0.3745], ["N", 1.0, 0.3333, 0.3745], ["H", 0.3333, 1.0, 0.3521], ["H", 0.1667, 0.1667, 0.3521], ["H", 0.3333, 0.5, 0.3521], ["H", 0.5, 0.8333, 0.3521], ["H", 0.6667, 0.6667, 0.3521], ["H", 0.6667, 0.1667, 0.3521], ["H", 0.8333, 0.5, 0.3521], ["H", 0.0, 0.8333, 0.3521], ["H", 1.0, 0.3333, 0.3521], ["Ga", 0.9994, 0.4998, 0.003], ["Ga", 0.1694, 0.8342, 0.0013], ["Ga", 0.0011, 0.9994, 0.9962], ["Ga", 0.1686, 0.3336, 0.002], ["Ga", 0.3286, 0.6632, 0.9983], ["Ga", 0.3381, 0.1653, 0.9984], ["Ga", 0.4988, 0.499, 0.9994], ["Ga", 0.672, 0.8317, 0.9959], ["Ga", 0.505, 0.9966, 0.0026], ["Ga", 0.6691, 0.3311, 0.9988], ["Ga", 0.8345, 0.6648, 0.0077], ["Ga", 0.8354, 0.1641, 0.0017], ["N", 0.1667, 0.6676, 0.0156], ["N", 0.337, 0.9989, 0.0141], ["N", 0.1701, 0.163, 0.0131], ["N", 0.3349, 0.5021, 0.0143], ["N", 0.5016, 0.8263, 0.0128], ["N", 0.5021, 0.3326, 0.0128], ["N", 0.6677, 0.6668, 0.0134], ["N", 0.8367, 0.9967, 0.0139], ["N", 0.6694, 0.1669, 0.015], ["N", 0.8296, 0.4961, 0.0155], ["N", 0.0017, 0.8339, 0.0139], ["N", 0.9979, 0.3329, 0.0153], ["Ga", 0.1677, 0.6672, 0.0577], ["Ga", 0.3341, 0.0005, 0.0572], ["Ga", 0.1671, 0.1655, 0.0563], ["Ga", 0.3335, 0.5009, 0.0569], ["Ga", 0.5003, 0.8313, 0.0563], ["Ga", 0.5001, 0.333, 0.0563], ["Ga", 0.6647, 0.6673, 0.0573], ["Ga", 0.8338, 0.9987, 0.0564], ["Ga", 0.6676, 0.1672, 0.0575], ["Ga", 0.8323, 0.4977, 0.0585], ["Ga", 0.002, 0.8359, 0.0576], ["Ga", 0.9995, 0.3327, 0.0579], ["N", 0.0, 0.5, 0.0712], ["N", 0.1667, 0.8333, 0.0712], ["N", 0.0, 0.0, 0.0712], ["N", 0.1667, 0.3333, 0.0712], ["N", 0.3333, 0.6667, 0.0712], ["N", 0.3333, 0.1667, 0.0712], ["N", 0.5, 0.5, 0.0712], ["N", 0.6667, 0.8333, 0.0712], ["N", 0.5, 0.0, 0.0712], ["N", 0.6667, 0.3333, 0.0712], ["N", 0.8333, 0.6667, 0.0712], ["N", 0.8333, 0.1667, 0.0712], ["Ga", 0.0, 0.5, 0.1142], ["Ga", 0.1667, 0.8333, 0.1142], ["Ga", 0.0, 0.0, 0.1142], ["Ga", 0.1667, 0.3333, 0.1142], ["Ga", 0.3333, 0.6667, 0.1142], ["Ga", 0.3333, 0.1667, 0.1142], ["Ga", 0.5, 0.5, 0.1142], ["Ga", 0.6667, 0.8333, 0.1142], ["Ga", 0.5, 0.0, 0.1142], ["Ga", 0.6667, 0.3333, 0.1142], ["Ga", 0.8333, 0.6667, 0.1142], ["Ga", 0.8333, 0.1667, 0.1142], ["N", 0.1667, 0.6667, 0.1283], ["N", 0.3333, 1.0, 0.1283], ["N", 0.1667, 0.1667, 0.1283], ["N", 0.3333, 0.5, 0.1283], ["N", 0.5, 0.8333, 0.1283], ["N", 0.5, 0.3333, 0.1283], ["N", 0.6667, 0.6667, 0.1283], ["N", 0.8333, 1.0, 0.1283], ["N", 0.6667, 0.1667, 0.1283], ["N", 0.8333, 0.5, 0.1283], ["N", 0.0, 0.8333, 0.1283], ["N", 1.0, 0.3333, 0.1283], ["Ga", 0.1667, 0.6667, 0.1714], ["Ga", 0.3333, 1.0, 0.1714], ["Ga", 0.1667, 0.1667, 0.1714], ["Ga", 0.3333, 0.5, 0.1714], ["Ga", 0.5, 0.8333, 0.1714], ["Ga", 0.5, 0.3333, 0.1714], ["Ga", 0.6667, 0.6667, 0.1714], ["Ga", 0.8333, 1.0, 0.1714], ["Ga", 0.6667, 0.1667, 0.1714], ["Ga", 0.8333, 0.5, 0.1714], ["Ga", 0.0, 0.8333, 0.1714], ["Ga", 1.0, 0.3333, 0.1714], ["N", 0.0, 0.5, 0.1854], ["N", 0.1667, 0.8333, 0.1854], ["N", 0.0, 0.0, 0.1854], ["N", 0.1667, 0.3333, 0.1854], ["N", 0.3333, 0.6667, 0.1854], ["N", 0.3333, 0.1667, 0.1854], ["N", 0.5, 0.5, 0.1854], ["N", 0.6667, 0.8333, 0.1854], ["N", 0.5, 0.0, 0.1854], ["N", 0.6667, 0.3333, 0.1854], ["N", 0.8333, 0.6667, 0.1854], ["N", 0.8333, 0.1667, 0.1854], ["Ga", 0.0, 0.5, 0.2285], ["Ga", 0.1667, 0.8333, 0.2285], ["Ga", 0.0, 0.0, 0.2285], ["Ga", 0.1667, 0.3333, 0.2285], ["Ga", 0.3333, 0.6667, 0.2285], ["Ga", 0.3333, 0.1667, 0.2285], ["Ga", 0.5, 0.5, 0.2285], ["Ga", 0.6667, 0.8333, 0.2285], ["Ga", 0.5, 0.0, 0.2285], ["Ga", 0.6667, 0.3333, 0.2285], ["Ga", 0.8333, 0.6667, 0.2285], ["Ga", 0.8333, 0.1667, 0.2285], ["N", 0.1667, 0.6667, 0.2426], ["N", 0.3333, 1.0, 0.2426], ["N", 0.1667, 0.1667, 0.2426], ["N", 0.3333, 0.5, 0.2426], ["N", 0.5, 0.8333, 0.2426], ["N", 0.5, 0.3333, 0.2426], ["N", 0.6667, 0.6667, 0.2426], ["N", 0.8333, 1.0, 0.2426], ["N", 0.6667, 0.1667, 0.2426], ["N", 0.8333, 0.5, 0.2426], ["N", 0.0, 0.8333, 0.2426], ["N", 1.0, 0.3333, 0.2426], ["H", 0.3333, 1.0, 0.265], ["H", 0.1667, 0.1667, 0.265], ["H", 0.3333, 0.5, 0.265], ["H", 0.5, 0.8333, 0.265], ["H", 0.6667, 0.6667, 0.265], ["H", 0.6667, 0.1667, 0.265], ["H", 0.8333, 0.5, 0.265], ["H", 0.0, 0.8333, 0.265], ["H", 1.0, 0.3333, 0.265], ["N", 0.7184, 0.2392, 0.8138], ["Hf", 0.694, 0.3199, 0.8626], ["Hf", 0.0556, 0.6851, 0.8731], ["O", 0.0856, 0.1111, 0.7102], ["O", 0.3679, 0.6878, 0.7118], ["O", 0.8497, 0.5741, 0.7946], ["O", 0.2726, 0.4219, 0.8801], ["O", 0.4235, 0.927, 0.7229], ["O", 0.9527, 0.7457, 0.8423], ["O", 0.5656, 0.2473, 0.7127], ["N", 0.1641, 0.3774, 0.6582], ["Hf", 0.6705, 0.4053, 0.7948], ["O", 0.8831, 0.0361, 0.9084], ["O", 0.6585, 0.2871, 0.9055], ["O", 0.0185, 0.0913, 0.7634], ["O", 0.3019, 0.1929, 0.8713], ["O", 0.4976, 0.6405, 0.909], ["O", 0.1154, 0.4097, 0.7151], ["O", 0.2392, 0.906, 0.8436], ["Si", 0.6827, 0.9975, 0.9462], ["Hf", 0.658, 0.144, 0.6809], ["O", 0.3432, 0.633, 0.8243], ["O", 0.0309, 0.8492, 0.9051], ["O", 0.9858, 0.5198, 0.66], ["Hf", 0.401, 0.9369, 0.8684], ["Si", 0.3097, 0.3089, 0.8935], ["O", 0.1425, 0.7075, 0.7117], ["Si", 0.8479, 0.2137, 0.8287], ["O", 0.7717, 0.8191, 0.88], ["Hf", 0.2762, 0.7429, 0.7465], ["O", 0.4908, 0.5134, 0.9604], ["O", 0.5213, 0.4392, 0.7786], ["O", 0.2737, 0.6625, 0.9596], ["Hf", 0.4168, 0.0892, 0.7476], ["O", 0.2719, 0.7235, 0.8779], ["N", 0.1574, 0.842, 0.6615], ["Hf", 0.7954, 0.8388, 0.6818], ["Si", 0.5456, 0.5453, 0.9272], ["O", 0.6272, 0.303, 0.6582], ["N", 0.3564, 0.3762, 0.7103], ["O", 0.7192, 0.3533, 0.757], ["O", 0.5442, 0.8627, 0.8663], ["O", 0.2981, 0.1994, 0.7601], ["O", 0.0805, 0.6032, 0.8327], ["Hf", 0.1791, 0.2886, 0.7336], ["O", 0.0743, 0.6309, 0.9164], ["O", 0.3601, 0.1355, 0.958], ["O", 0.457, 0.1497, 0.7961], ["O", 0.685, 0.3233, 0.9586], ["Si", 0.5714, 0.0936, 0.8], ["O", 0.9496, 0.3348, 0.9182], ["Hf", 0.9971, 0.3593, 0.6787], ["O", 0.9777, 0.843, 0.7769], ["Si", 0.1396, 0.6706, 0.949], ["Si", 0.3548, 0.3406, 0.7832], ["O", 0.6939, 0.0309, 0.7081], ["O", 0.5443, 0.6385, 0.8455], ["O", 0.7487, 0.7825, 0.8159], ["Hf", 0.7458, 0.9969, 0.876], ["O", 0.1882, 0.1981, 0.9169], ["O", 0.5506, 0.012, 0.962], ["Hf", 0.3347, 0.5191, 0.6833], ["Si", 0.7331, 0.3728, 0.7227], ["Hf", 0.2835, 0.1121, 0.8329], ["O", 0.318, 0.1772, 0.6569], ["O", 0.6901, 0.7901, 0.7186], ["O", 0.1288, 0.6221, 0.7768], ["O", 0.83, 0.1933, 0.6564], ["N", 0.8627, 0.5131, 0.8802], ["N", 0.0122, 0.9875, 0.955], ["O", 0.5028, 0.1395, 0.8558], ["O", 0.4825, 0.9921, 0.6594], ["O", 0.3297, 0.6826, 0.6561], ["O", 0.7967, 0.5287, 0.7101], ["O", 0.2413, 0.9072, 0.7635], ["Hf", 0.5254, 0.1474, 0.9341], ["O", 0.8102, 0.2126, 0.8642], ["Hf", 0.5509, 0.7827, 0.8098], ["O", 0.6668, 0.8483, 0.6555], ["O", 0.3615, 0.0045, 0.9084], ["Hf", 0.9716, 0.67, 0.6871], ["Hf", 0.8593, 0.4428, 0.9231], ["O", 0.7194, 0.6227, 0.9265], ["Hf", 0.3223, 0.8222, 0.6822], ["N", 0.487, 0.5032, 0.6594], ["Hf", 0.4721, 0.3378, 0.6803], ["Hf", 0.0159, 0.2112, 0.9339], ["Hf", 0.7392, 0.6664, 0.8501], ["Hf", 0.0313, 0.7229, 0.8037], ["O", 0.1368, 0.3306, 0.9637], ["O", 0.2513, 0.4049, 0.7743], ["O", 0.9897, 0.5466, 0.9642], ["Hf", 0.1518, 0.0211, 0.6783], ["O", 0.326, 0.2965, 0.8167], ["O", 0.8327, 0.6961, 0.6597], ["O", 0.4404, 0.7507, 0.7699], ["O", 0.2696, 0.0372, 0.7142], ["O", 0.6514, 0.4509, 0.8388], ["O", 0.5747, 0.0591, 0.7648], ["Hf", 0.9128, 0.9696, 0.7983], ["Hf", 0.3934, 0.6302, 0.8728], ["O", 0.8196, 0.3094, 0.7062], ["O", 0.9753, 0.9922, 0.6573], ["Hf", 0.8447, 0.8407, 0.9242], ["O", 0.5177, 0.9476, 0.8176], ["N", 0.6944, 0.8556, 0.9543], ["Hf", 0.1743, 0.0011, 0.9307], ["O", 0.4646, 0.3907, 0.9097], ["O", 0.6464, 0.0332, 0.9132], ["O", 0.8243, 0.0523, 0.8304], ["O", 0.003, 0.3199, 0.8177], ["O", 0.9833, 0.8464, 0.7079], ["Hf", 0.162, 0.5086, 0.8068], ["O", 0.0843, 0.0325, 0.8224], ["Hf", 0.6058, 0.8872, 0.7395], ["O", 0.8261, 0.1365, 0.9603], ["O", 0.165, 0.8271, 0.9592], ["O", 0.7081, 0.9148, 0.7776], ["Hf", 0.0923, 0.974, 0.744]]}, "structure_after_r2scan": {"lattice_angstrom": [[9.567, 5.524, 0.0], [-9.567, 5.524, 0.0], [0.0, 0.0, 45.469]], "sites_fractional": [["Ga", 0.9996, 0.5033, 0.6178], ["Ga", 0.1651, 0.8332, 0.6188], ["Ga", 0.9969, 0.0008, 0.6166], ["Ga", 0.1696, 0.3393, 0.6184], ["Ga", 0.3329, 0.6663, 0.6152], ["Ga", 0.3334, 0.1691, 0.6142], ["Ga", 0.5009, 0.5029, 0.6174], ["Ga", 0.6647, 0.8325, 0.6154], ["Ga", 0.4994, 0.9999, 0.6158], ["Ga", 0.6652, 0.3319, 0.6177], ["Ga", 0.8322, 0.6707, 0.6191], ["Ga", 0.8334, 0.1682, 0.6158], ["N", 0.1648, 0.6677, 0.6032], ["N", 0.332, 0.9995, 0.603], ["N", 0.1645, 0.1689, 0.6032], ["N", 0.3347, 0.502, 0.6019], ["N", 0.4992, 0.8342, 0.602], ["N", 0.5007, 0.3348, 0.6022], ["N", 0.6685, 0.6672, 0.6026], ["N", 0.833, 0.0022, 0.6025], ["N", 0.666, 0.1661, 0.6026], ["N", 0.8324, 0.5029, 0.6046], ["N", 0.9998, 0.8343, 0.6034], ["N", 0.9993, 0.337, 0.6033], ["Ga", 0.166, 0.6668, 0.5602], ["Ga", 0.3328, 0.9992, 0.56], ["Ga", 0.1658, 0.1674, 0.5601], ["Ga", 0.3336, 0.4998, 0.5598], ["Ga", 0.5, 0.8334, 0.5595], ["Ga", 0.5007, 0.3342, 0.5598], ["Ga", 0.6672, 0.6661, 0.5601], ["Ga", 0.8336, 0.0004, 0.5597], ["Ga", 0.6666, 0.1668, 0.5599], ["Ga", 0.8332, 0.5008, 0.5609], ["Ga", 0.9998, 0.833, 0.5605], ["Ga", 0.0005, 0.3344, 0.5603], ["N", 0.0, 0.5, 0.5459], ["N", 0.1667, 0.8333, 0.5459], ["N", 0.0, 0.0, 0.5459], ["N", 0.1667, 0.3333, 0.5459], ["N", 0.3333, 0.6667, 0.5459], ["N", 0.3333, 0.1667, 0.5459], ["N", 0.5, 0.5, 0.5459], ["N", 0.6667, 0.8333, 0.5459], ["N", 0.5, 0.0, 0.5459], ["N", 0.6667, 0.3333, 0.5459], ["N", 0.8333, 0.6667, 0.5459], ["N", 0.8333, 0.1667, 0.5459], ["Ga", 0.0, 0.5, 0.5028], ["Ga", 0.1667, 0.8333, 0.5028], ["Ga", 0.0, 0.0, 0.5028], ["Ga", 0.1667, 0.3333, 0.5028], ["Ga", 0.3333, 0.6667, 0.5028], ["Ga", 0.3333, 0.1667, 0.5028], ["Ga", 0.5, 0.5, 0.5028], ["Ga", 0.6667, 0.8333, 0.5028], ["Ga", 0.5, 0.0, 0.5028], ["Ga", 0.6667, 0.3333, 0.5028], ["Ga", 0.8333, 0.6667, 0.5028], ["Ga", 0.8333, 0.1667, 0.5028], ["N", 0.1667, 0.6667, 0.4888], ["N", 0.3333, 1.0, 0.4888], ["N", 0.1667, 0.1667, 0.4888], ["N", 0.3333, 0.5, 0.4888], ["N", 0.5, 0.8333, 0.4888], ["N", 0.5, 0.3333, 0.4888], ["N", 0.6667, 0.6667, 0.4888], ["N", 0.8333, 1.0, 0.4888], ["N", 0.6667, 0.1667, 0.4888], ["N", 0.8333, 0.5, 0.4888], ["N", 0.0, 0.8333, 0.4888], ["N", 1.0, 0.3333, 0.4888], ["Ga", 0.1667, 0.6667, 0.4457], ["Ga", 0.3333, 1.0, 0.4457], ["Ga", 0.1667, 0.1667, 0.4457], ["Ga", 0.3333, 0.5, 0.4457], ["Ga", 0.5, 0.8333, 0.4457], ["Ga", 0.5, 0.3333, 0.4457], ["Ga", 0.6667, 0.6667, 0.4457], ["Ga", 0.8333, 1.0, 0.4457], ["Ga", 0.6667, 0.1667, 0.4457], ["Ga", 0.8333, 0.5, 0.4457], ["Ga", 0.0, 0.8333, 0.4457], ["Ga", 1.0, 0.3333, 0.4457], ["N", 0.0, 0.5, 0.4316], ["N", 0.1667, 0.8333, 0.4316], ["N", 0.0, 0.0, 0.4316], ["N", 0.1667, 0.3333, 0.4316], ["N", 0.3333, 0.6667, 0.4316], ["N", 0.3333, 0.1667, 0.4316], ["N", 0.5, 0.5, 0.4316], ["N", 0.6667, 0.8333, 0.4316], ["N", 0.5, 0.0, 0.4316], ["N", 0.6667, 0.3333, 0.4316], ["N", 0.8333, 0.6667, 0.4316], ["N", 0.8333, 0.1667, 0.4316], ["Ga", 0.0, 0.5, 0.3886], ["Ga", 0.1667, 0.8333, 0.3886], ["Ga", 0.0, 0.0, 0.3886], ["Ga", 0.1667, 0.3333, 0.3886], ["Ga", 0.3333, 0.6667, 0.3886], ["Ga", 0.3333, 0.1667, 0.3886], ["Ga", 0.5, 0.5, 0.3886], ["Ga", 0.6667, 0.8333, 0.3886], ["Ga", 0.5, 0.0, 0.3886], ["Ga", 0.6667, 0.3333, 0.3886], ["Ga", 0.8333, 0.6667, 0.3886], ["Ga", 0.8333, 0.1667, 0.3886], ["N", 0.1667, 0.6667, 0.3745], ["N", 0.3333, 1.0, 0.3745], ["N", 0.1667, 0.1667, 0.3745], ["N", 0.3333, 0.5, 0.3745], ["N", 0.5, 0.8333, 0.3745], ["N", 0.5, 0.3333, 0.3745], ["N", 0.6667, 0.6667, 0.3745], ["N", 0.8333, 1.0, 0.3745], ["N", 0.6667, 0.1667, 0.3745], ["N", 0.8333, 0.5, 0.3745], ["N", 0.0, 0.8333, 0.3745], ["N", 1.0, 0.3333, 0.3745], ["H", 0.3333, 1.0, 0.3521], ["H", 0.1667, 0.1667, 0.3521], ["H", 0.3333, 0.5, 0.3521], ["H", 0.5, 0.8333, 0.3521], ["H", 0.6667, 0.6667, 0.3521], ["H", 0.6667, 0.1667, 0.3521], ["H", 0.8333, 0.5, 0.3521], ["H", 0.0, 0.8333, 0.3521], ["H", 1.0, 0.3333, 0.3521], ["Ga", 0.999, 0.5006, 0.0025], ["Ga", 0.1692, 0.8338, 0.0017], ["Ga", 0.0003, 0.9991, 0.9969], ["Ga", 0.1666, 0.3325, 0.0012], ["Ga", 0.3288, 0.6637, 0.9981], ["Ga", 0.3359, 0.1666, 1.0], ["Ga", 0.4993, 0.4989, 0.0002], ["Ga", 0.6707, 0.8326, 0.9954], ["Ga", 0.5046, 0.9982, 0.0011], ["Ga", 0.6686, 0.3329, 1.0], ["Ga", 0.8348, 0.6664, 0.0071], ["Ga", 0.834, 0.1635, 1.0], ["N", 0.1667, 0.6668, 0.0155], ["N", 0.3374, 0.9992, 0.0142], ["N", 0.1683, 0.1639, 0.0138], ["N", 0.3335, 0.5013, 0.0138], ["N", 0.5005, 0.8281, 0.0124], ["N", 0.5018, 0.3332, 0.014], ["N", 0.6678, 0.6682, 0.0136], ["N", 0.8353, 0.9981, 0.0137], ["N", 0.6694, 0.1669, 0.0146], ["N", 0.8309, 0.4982, 0.0155], ["N", 0.0024, 0.8337, 0.0146], ["N", 0.9962, 0.3325, 0.0145], ["Ga", 0.1676, 0.667, 0.0576], ["Ga", 0.3345, 0.0004, 0.0572], ["Ga", 0.1666, 0.1657, 0.0565], ["Ga", 0.3329, 0.5007, 0.0567], ["Ga", 0.5001, 0.8319, 0.0559], ["Ga", 0.5, 0.3331, 0.0568], ["Ga", 0.6651, 0.6678, 0.0572], ["Ga", 0.8336, 0.9994, 0.0562], ["Ga", 0.6676, 0.1667, 0.0571], ["Ga", 0.8326, 0.4983, 0.0584], ["Ga", 0.0018, 0.8356, 0.0577], ["Ga", 0.9989, 0.3323, 0.0573], ["N", 0.0, 0.5, 0.0712], ["N", 0.1667, 0.8333, 0.0712], ["N", 0.0, 0.0, 0.0712], ["N", 0.1667, 0.3333, 0.0712], ["N", 0.3333, 0.6667, 0.0712], ["N", 0.3333, 0.1667, 0.0712], ["N", 0.5, 0.5, 0.0712], ["N", 0.6667, 0.8333, 0.0712], ["N", 0.5, 0.0, 0.0712], ["N", 0.6667, 0.3333, 0.0712], ["N", 0.8333, 0.6667, 0.0712], ["N", 0.8333, 0.1667, 0.0712], ["Ga", 0.0, 0.5, 0.1142], ["Ga", 0.1667, 0.8333, 0.1142], ["Ga", 0.0, 0.0, 0.1142], ["Ga", 0.1667, 0.3333, 0.1142], ["Ga", 0.3333, 0.6667, 0.1142], ["Ga", 0.3333, 0.1667, 0.1142], ["Ga", 0.5, 0.5, 0.1142], ["Ga", 0.6667, 0.8333, 0.1142], ["Ga", 0.5, 0.0, 0.1142], ["Ga", 0.6667, 0.3333, 0.1142], ["Ga", 0.8333, 0.6667, 0.1142], ["Ga", 0.8333, 0.1667, 0.1142], ["N", 0.1667, 0.6667, 0.1283], ["N", 0.3333, 1.0, 0.1283], ["N", 0.1667, 0.1667, 0.1283], ["N", 0.3333, 0.5, 0.1283], ["N", 0.5, 0.8333, 0.1283], ["N", 0.5, 0.3333, 0.1283], ["N", 0.6667, 0.6667, 0.1283], ["N", 0.8333, 1.0, 0.1283], ["N", 0.6667, 0.1667, 0.1283], ["N", 0.8333, 0.5, 0.1283], ["N", 0.0, 0.8333, 0.1283], ["N", 1.0, 0.3333, 0.1283], ["Ga", 0.1667, 0.6667, 0.1714], ["Ga", 0.3333, 1.0, 0.1714], ["Ga", 0.1667, 0.1667, 0.1714], ["Ga", 0.3333, 0.5, 0.1714], ["Ga", 0.5, 0.8333, 0.1714], ["Ga", 0.5, 0.3333, 0.1714], ["Ga", 0.6667, 0.6667, 0.1714], ["Ga", 0.8333, 1.0, 0.1714], ["Ga", 0.6667, 0.1667, 0.1714], ["Ga", 0.8333, 0.5, 0.1714], ["Ga", 0.0, 0.8333, 0.1714], ["Ga", 1.0, 0.3333, 0.1714], ["N", 0.0, 0.5, 0.1854], ["N", 0.1667, 0.8333, 0.1854], ["N", 0.0, 0.0, 0.1854], ["N", 0.1667, 0.3333, 0.1854], ["N", 0.3333, 0.6667, 0.1854], ["N", 0.3333, 0.1667, 0.1854], ["N", 0.5, 0.5, 0.1854], ["N", 0.6667, 0.8333, 0.1854], ["N", 0.5, 0.0, 0.1854], ["N", 0.6667, 0.3333, 0.1854], ["N", 0.8333, 0.6667, 0.1854], ["N", 0.8333, 0.1667, 0.1854], ["Ga", 0.0, 0.5, 0.2285], ["Ga", 0.1667, 0.8333, 0.2285], ["Ga", 0.0, 0.0, 0.2285], ["Ga", 0.1667, 0.3333, 0.2285], ["Ga", 0.3333, 0.6667, 0.2285], ["Ga", 0.3333, 0.1667, 0.2285], ["Ga", 0.5, 0.5, 0.2285], ["Ga", 0.6667, 0.8333, 0.2285], ["Ga", 0.5, 0.0, 0.2285], ["Ga", 0.6667, 0.3333, 0.2285], ["Ga", 0.8333, 0.6667, 0.2285], ["Ga", 0.8333, 0.1667, 0.2285], ["N", 0.1667, 0.6667, 0.2426], ["N", 0.3333, 1.0, 0.2426], ["N", 0.1667, 0.1667, 0.2426], ["N", 0.3333, 0.5, 0.2426], ["N", 0.5, 0.8333, 0.2426], ["N", 0.5, 0.3333, 0.2426], ["N", 0.6667, 0.6667, 0.2426], ["N", 0.8333, 1.0, 0.2426], ["N", 0.6667, 0.1667, 0.2426], ["N", 0.8333, 0.5, 0.2426], ["N", 0.0, 0.8333, 0.2426], ["N", 1.0, 0.3333, 0.2426], ["H", 0.3333, 1.0, 0.265], ["H", 0.1667, 0.1667, 0.265], ["H", 0.3333, 0.5, 0.265], ["H", 0.5, 0.8333, 0.265], ["H", 0.6667, 0.6667, 0.265], ["H", 0.6667, 0.1667, 0.265], ["H", 0.8333, 0.5, 0.265], ["H", 0.0, 0.8333, 0.265], ["H", 1.0, 0.3333, 0.265], ["N", 0.7417, 0.2107, 0.8122], ["Hf", 0.7155, 0.299, 0.8635], ["Hf", 0.0886, 0.6725, 0.8697], ["O", 0.1071, 0.0986, 0.7123], ["O", 0.3919, 0.6888, 0.7114], ["O", 0.8509, 0.5166, 0.79], ["O", 0.2942, 0.4065, 0.8799], ["O", 0.4867, 0.948, 0.715], ["O", 0.9708, 0.7156, 0.8388], ["O", 0.5765, 0.2254, 0.7078], ["N", 0.1686, 0.3681, 0.6587], ["Hf", 0.6636, 0.3605, 0.796], ["O", 0.883, 0.0244, 0.909], ["O", 0.6708, 0.2831, 0.9058], ["O", 0.0434, 0.0644, 0.7664], ["O", 0.3196, 0.1744, 0.8742], ["O", 0.5234, 0.6178, 0.9074], ["O", 0.1284, 0.3965, 0.7158], ["O", 0.251, 0.8836, 0.8566], ["Si", 0.6755, 0.9924, 0.9443], ["Hf", 0.6638, 0.1008, 0.6852], ["O", 0.365, 0.6057, 0.824], ["O", 0.0282, 0.851, 0.9075], ["O", 0.993, 0.5086, 0.6607], ["Hf", 0.4241, 0.9187, 0.8797], ["Si", 0.3178, 0.2895, 0.8953], ["O", 0.1625, 0.7024, 0.7114], ["Si", 0.8719, 0.1917, 0.8283], ["O", 0.788, 0.8018, 0.8797], ["Hf", 0.2895, 0.7227, 0.7463], ["O", 0.4969, 0.5046, 0.9611], ["O", 0.5323, 0.4222, 0.781], ["O", 0.2752, 0.6581, 0.9592], ["Hf", 0.4573, 0.0863, 0.7452], ["O", 0.2925, 0.6981, 0.88], ["N", 0.168, 0.8331, 0.6611], ["Hf", 0.8068, 0.8482, 0.6837], ["Si", 0.5596, 0.525, 0.9289], ["O", 0.6406, 0.3027, 0.6571], ["N", 0.3727, 0.3694, 0.7096], ["O", 0.6721, 0.2994, 0.7545], ["O", 0.5562, 0.8386, 0.8676], ["O", 0.3238, 0.1816, 0.7592], ["O", 0.1056, 0.5825, 0.8313], ["Hf", 0.2003, 0.2795, 0.7333], ["O", 0.0841, 0.6404, 0.9155], ["O", 0.3551, 0.1432, 0.9601], ["O", 0.4839, 0.1199, 0.7966], ["O", 0.6832, 0.3317, 0.9597], ["Si", 0.5995, 0.0625, 0.7982], ["O", 0.9547, 0.3437, 0.918], ["Hf", 0.0025, 0.3478, 0.6797], ["O", 0.0119, 0.8161, 0.7762], ["Si", 0.1438, 0.6711, 0.9485], ["Si", 0.3679, 0.3104, 0.7845], ["O", 0.7459, 0.992, 0.7044], ["O", 0.5705, 0.6159, 0.8449], ["O", 0.7761, 0.7546, 0.8161], ["Hf", 0.7573, 0.9719, 0.8742], ["O", 0.1843, 0.188, 0.9167], ["O", 0.5524, 0.0227, 0.9603], ["Hf", 0.3462, 0.5097, 0.6828], ["Si", 0.7362, 0.3451, 0.722], ["Hf", 0.3124, 0.0828, 0.8374], ["O", 0.3267, 0.1663, 0.6559], ["O", 0.6874, 0.7404, 0.7169], ["O", 0.1455, 0.5922, 0.775], ["O", 0.835, 0.1811, 0.6573], ["N", 0.8707, 0.5067, 0.8785], ["N", 0.0068, 0.9733, 0.9566], ["O", 0.5169, 0.1043, 0.8578], ["O", 0.4994, 0.9848, 0.6573], ["O", 0.3378, 0.6753, 0.6559], ["O", 0.8207, 0.5052, 0.712], ["O", 0.2851, 0.8958, 0.76], ["Hf", 0.5224, 0.1714, 0.936], ["O", 0.8319, 0.1941, 0.8636], ["Hf", 0.5771, 0.7491, 0.8064], ["O", 0.6757, 0.8324, 0.6549], ["O", 0.3685, 0.9999, 0.9142], ["Hf", 0.9824, 0.6645, 0.6874], ["Hf", 0.8624, 0.4539, 0.9226], ["O", 0.7347, 0.6011, 0.9294], ["Hf", 0.3372, 0.8191, 0.6815], ["N", 0.4909, 0.4904, 0.6582], ["Hf", 0.4855, 0.327, 0.6781], ["Hf", 0.0101, 0.2112, 0.9319], ["Hf", 0.7618, 0.6399, 0.8521], ["Hf", 0.0249, 0.6683, 0.8001], ["O", 0.1294, 0.3175, 0.9631], ["O", 0.2649, 0.3762, 0.7762], ["O", 0.9925, 0.5489, 0.9634], ["Hf", 0.166, 0.0124, 0.6787], ["O", 0.3444, 0.2569, 0.8174], ["O", 0.8486, 0.6942, 0.6607], ["O", 0.455, 0.7227, 0.7681], ["O", 0.2943, 0.0228, 0.7126], ["O", 0.6625, 0.4186, 0.8387], ["O", 0.5994, 0.03, 0.7628], ["Hf", 0.9451, 0.9403, 0.8006], ["Hf", 0.4187, 0.6129, 0.8712], ["O", 0.8215, 0.2702, 0.71], ["O", 0.9925, 0.9915, 0.6578], ["Hf", 0.8475, 0.8318, 0.9256], ["O", 0.5597, 0.9182, 0.8148], ["N", 0.6872, 0.8512, 0.9541], ["Hf", 0.1716, 0.9944, 0.9322], ["O", 0.4704, 0.3599, 0.9142], ["O", 0.6392, 0.0082, 0.9099], ["O", 0.8544, 0.0328, 0.8299], ["O", 0.0282, 0.3025, 0.8187], ["O", 0.0014, 0.839, 0.7088], ["Hf", 0.1872, 0.4841, 0.8056], ["O", 0.1152, 0.9988, 0.8237], ["Hf", 0.6213, 0.8511, 0.7376], ["O", 0.8219, 0.1339, 0.9582], ["O", 0.1693, 0.8257, 0.96], ["O", 0.7272, 0.8695, 0.7745], ["Hf", 0.125, 0.9622, 0.7446]]}, "definitions": "The barrier for holes is the channel's valence edge less the insulator's, and that for electrons is the insulator's conduction edge less the channel's. By our own rule, the glass's valence edge passes over one filled level for every 20 anions, which in oxides usually puts it 0.2 to 0.7 eV under the highest, and with nitrogen can put it further. Its conduction edge passes over up to as many empty levels that are spread over fewer than ten atoms.", "run_times": ["r²SCAN and HSE06 on the channel's crystal (4 atoms): 11 s on 16 vCPUs (Intel Xeon).", "melt, quench and vibrations of the glass with PET-MAD, 6 runs (102 atoms): 1,653 to 2,771 s each on 4 vCPUs (AMD EPYC).", "r²SCAN relaxation of the glass in the DFT code, 6 runs (102 atoms): 158 to 763 s each on 16 vCPUs (AMD EPYC, Intel Xeon).", "levels of the glass in the DFT code, once with HSE06 and twice with dielectric-dependent PBE0, 6 runs (102 atoms): 410 to 1,127 s each on 16 vCPUs (AMD EPYC, Intel Xeon).", "melt and quench of the insulator on the channel with PET-MAD, 10 runs (287 atoms): 682 to 1,958 s each on 16 vCPUs (AMD EPYC, Intel Xeon).", "r²SCAN relaxation of the stack in the DFT code, 10 runs (377 atoms): 469 to 1,076 s each on 16 vCPUs (AMD EPYC, Intel Xeon)."]}